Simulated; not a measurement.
{"material": "amorphous Si₀.₆Al₀.₄O₁.₅₄N₀.₁₇ on 4H-SiC", "family": "amorphous insulators on GaN and silicon carbide", "design": {"channel": "4H-SiC", "host": "Si", "guest": "Al", "share": 0.4, "nitrogen": 0.1}, "what": "one cell of amorphous Si₀.₆Al₀.₄O₁.₅₄N₀.₁₇", "formula": "Al18N8O69Si27", "method": "Quenched from the melt with the learned potential PET-MAD, which also gave the vibrations, and relaxed with its cell in r²SCAN (our DFT code). The gap with vibrations is from one snapshot, so its difference from the gap at rest is noisy. A gap is at Γ. It passes over one filled level for every 20 anions, and up to as many empty ones that are spread over fewer than ten atoms. The optical permittivity is from r²SCAN in VASP.", "check_against_measurements": {"summary": "Barriers for holes were compared with 18 photoemission values from three groups, mostly of simple oxides on GaN. A change of insulator within one group's values was 0.63 eV off, against 1.03 eV for predicting no change, but among the metal oxides alone it was hardly better than predicting no change. Barriers for electrons failed the same check (1.6 eV off, no better than no change), and oxynitrides, the interface's own dipole and the other properties are unchecked.", "properties": {"barrier for holes": {"bar": "missed, with an error in a change of 0.63 eV, where 0.5 was allowed and predicting no change gives 1.03", "least_change_taken_as_resolved": "0.65 eV"}}, "failed": {"barrier for electrons": "an error in a change of 1.63 eV, against a bar of 0.50 and 1.60 for predicting no change"}}, "known_limit": "Against 12 measured cases on GaN and SiC, ten of this method's conduction edges were within about 0.8 eV, as often high as low. MgO's was about 3 eV too low, and that of an oxide of Al and Ti 1.5 eV too high. So a change in the barrier for electrons between insulators was no better than predicting none.", "caveats": ["By our own rule, a cell is partly crystallised if its cations' strongest Bragg peak is over half a perfect crystal's. Glassy ones have 0.15 to 0.4 of it, and some lie between.", "The hybrid's gaps of these glasses can miss those of real films by about 2 eV either way. Silica's is 9.9 eV against a measured 8.9 (Afanas'ev and Stesmans, 2000), and MgO's barriers on GaN are 2.3 eV for holes and 0.1 for electrons, against a measured 1.2 and 2.8 (Supardan and colleagues, 2019)."], "quench_ps": 13.8, "partly_crystallised": false, "density_g_cm3": 2.473, "optical_permittivity_zz": 2.448, "gap_ev": {"r2scan": 4.703, "hse06": 5.693, "dielectric_dependent_pbe0": 7.956, "dielectric_dependent_pbe0_with_vibrations": 8.051}, "cations": {"Al": {"anions_around": 4.056, "median_bond_angstrom": 1.789}, "Si": {"anions_around": 4.0, "median_bond_angstrom": 1.625}}, "largest_force_left_ev_angstrom": 0.057, "structure_from_learned_potential": {"lattice_angstrom": [[11.844, 0.0, 0.0], [0.0, 11.844, 0.0], [0.0, 0.0, 11.844]], "sites_fractional": [["O", 0.638, 0.2914, 0.5339], ["O", 0.6104, 0.9381, 0.5824], ["N", 0.5006, 0.081, 0.9345], ["O", 0.173, 0.97, 0.796], ["O", 0.8103, 0.4802, 0.8528], ["O", 0.5888, 0.4738, 0.8411], ["O", 0.3139, 0.7745, 0.7309], ["Si", 0.1609, 0.7203, 0.0364], ["N", 0.6958, 0.502, 0.0479], ["O", 0.0336, 0.2413, 0.266], ["O", 0.5039, 0.1135, 0.506], ["N", 0.7769, 0.0677, 0.0104], ["O", 0.7664, 0.0971, 0.5915], ["O", 0.623, 0.0555, 0.7693], ["Si", 0.2742, 0.9472, 0.4601], ["O", 0.7943, 0.3023, 0.7044], ["Si", 0.9037, 0.864, 0.7599], ["Si", 0.6998, 0.0046, 0.6613], ["O", 0.3259, 0.9794, 0.0955], ["Si", 0.0457, 0.4819, 0.7545], ["O", 0.1485, 0.356, 0.0155], ["Si", 0.3583, 0.5444, 0.9993], ["Si", 0.6962, 0.5338, 0.9058], ["Al", 0.9314, 0.733, 0.1587], ["Si", 0.8534, 0.3494, 0.8171], ["O", 0.9592, 0.5505, 0.6705], ["Al", 0.6471, 0.0412, 0.9253], ["O", 0.9669, 0.4348, 0.0877], ["O", 0.9921, 0.8888, 0.6611], ["Al", 0.0865, 0.5145, 0.0127], ["Al", 0.9914, 0.3139, 0.3987], ["Al", 0.929, 0.9162, 0.3444], ["O", 0.2119, 0.4782, 0.4398], ["O", 0.7614, 0.4295, 0.3143], ["Si", 0.8702, 0.5283, 0.3187], ["O", 0.9638, 0.9118, 0.8725], ["Al", 0.1871, 0.3972, 0.5558], ["O", 0.0354, 0.669, 0.069], ["O", 0.7838, 0.6071, 0.403], ["O", 0.004, 0.8116, 0.2661], ["Si", 0.5208, 0.9786, 0.486], ["N", 0.9884, 0.4668, 0.3646], ["Al", 0.8192, 0.4029, 0.0589], ["N", 0.6441, 0.1796, 0.3302], ["Si", 0.4795, 0.5099, 0.7704], ["O", 0.4001, 0.9934, 0.7313], ["Al", 0.7764, 0.2414, 0.5734], ["N", 0.2325, 0.5989, 0.0324], ["O", 0.979, 0.1639, 0.0835], ["O", 0.2349, 0.8688, 0.3594], ["Si", 0.8462, 0.1873, 0.0404], ["Si", 0.3549, 0.2965, 0.721], ["O", 0.8714, 0.6104, 0.2125], ["Al", 0.7636, 0.2728, 0.3043], ["Al", 0.1482, 0.7797, 0.2875], ["O", 0.2776, 0.3021, 0.8333], ["O", 0.5814, 0.5178, 0.5007], ["O", 0.099, 0.2884, 0.4938], ["O", 0.3079, 0.1983, 0.0368], ["Si", 0.0159, 0.1121, 0.2082], ["O", 0.1336, 0.0417, 0.2099], ["O", 0.4514, 0.2026, 0.7371], ["Al", 0.1802, 0.1704, 0.5401], ["Si", 0.8619, 0.6438, 0.6706], ["O", 0.079, 0.0946, 0.6117], ["O", 0.1563, 0.461, 0.68], ["O", 0.8832, 0.7308, 0.7745], ["O", 0.0194, 0.9482, 0.4527], ["Si", 0.4775, 0.0815, 0.7953], ["Al", 0.2795, 0.9116, 0.7151], ["O", 0.1578, 0.4296, 0.2243], ["O", 0.5854, 0.5666, 0.2522], ["O", 0.8071, 0.8418, 0.3788], ["O", 0.3623, 0.4094, 0.9997], ["O", 0.4015, 0.9147, 0.5], ["Si", 0.7638, 0.9428, 0.0844], ["O", 0.112, 0.9857, 0.0105], ["O", 0.5599, 0.9673, 0.3568], ["Al", 0.0712, 0.34, 0.1472], ["O", 0.6479, 0.7341, 0.4997], ["Si", 0.1967, 0.9637, 0.1141], ["O", 0.3897, 0.5755, 0.8587], ["O", 0.624, 0.7196, 0.0935], ["Si", 0.5999, 0.0561, 0.2586], ["O", 0.4654, 0.319, 0.4303], ["O", 0.5005, 0.7857, 0.9015], ["O", 0.4702, 0.5803, 0.0657], ["Si", 0.2733, 0.3095, 0.972], ["O", 0.5067, 0.0971, 0.1721], ["Si", 0.0638, 0.9652, 0.5776], ["O", 0.7367, 0.5915, 0.667], ["O", 0.8704, 0.7253, 0.5582], ["Al", 0.4213, 0.7193, 0.7998], ["O", 0.0652, 0.5434, 0.8722], ["Si", 0.0999, 0.9169, 0.8939], ["O", 0.1533, 0.7924, 0.9223], ["O", 0.8537, 0.2639, 0.4345], ["N", 0.8299, 0.2902, 0.9459], ["O", 0.2, 0.9137, 0.5782], ["O", 0.1871, 0.8182, 0.1396], ["O", 0.147, 0.6381, 0.3037], ["O", 0.6861, 0.6709, 0.8907], ["O", 0.8041, 0.2717, 0.1563], ["Si", 0.6176, 0.7649, 0.9649], ["Al", 0.5169, 0.392, 0.5478], ["Si", 0.5582, 0.2185, 0.4384], ["Al", 0.6539, 0.5299, 0.3704], ["O", 0.9857, 0.3609, 0.7842], ["Al", 0.6163, 0.6314, 0.5975], ["O", 0.6744, 0.8934, 0.9777], ["N", 0.4324, 0.4136, 0.6784], ["Si", 0.5974, 0.5851, 0.1194], ["O", 0.6953, 0.9779, 0.1962], ["O", 0.8522, 0.8441, 0.1028], ["O", 0.7826, 0.9223, 0.7323], ["Si", 0.1321, 0.5076, 0.3334], ["Al", 0.4121, 0.0939, 0.0599], ["O", 0.2713, 0.2729, 0.6107], ["O", 0.9162, 0.0435, 0.2662], ["Si", 0.7776, 0.7406, 0.4598], ["O", 0.5073, 0.6309, 0.701], ["O", 0.2537, 0.0811, 0.4502]]}, "structure_after_r2scan": {"lattice_angstrom": [[11.718, 0.18, 0.039], [0.18, 11.88, -0.077], [0.039, -0.077, 11.87]], "sites_fractional": [["O", 0.6374, 0.2912, 0.5337], ["O", 0.615, 0.947, 0.5748], ["N", 0.4926, 0.0747, 0.9299], ["O", 0.1751, 0.9658, 0.7955], ["O", 0.8145, 0.4785, 0.8555], ["O", 0.5919, 0.4716, 0.8437], ["O", 0.315, 0.7716, 0.726], ["Si", 0.1598, 0.7185, 0.0374], ["N", 0.6974, 0.5024, 0.0497], ["O", 0.0315, 0.2442, 0.2605], ["O", 0.4991, 0.1195, 0.4999], ["N", 0.7708, 0.0666, 0.0041], ["O", 0.7723, 0.0991, 0.593], ["O", 0.6225, 0.0541, 0.7669], ["Si", 0.2756, 0.9472, 0.4559], ["O", 0.7973, 0.3051, 0.7029], ["Si", 0.9082, 0.8626, 0.7578], ["Si", 0.7035, 0.0071, 0.658], ["O", 0.3279, 0.9763, 0.1007], ["Si", 0.0487, 0.4777, 0.7559], ["O", 0.1497, 0.359, 0.0187], ["Si", 0.3586, 0.5397, 0.0009], ["Si", 0.6978, 0.533, 0.9085], ["Al", 0.9285, 0.7358, 0.1603], ["Si", 0.8576, 0.3472, 0.8167], ["O", 0.9628, 0.5448, 0.6692], ["Al", 0.6417, 0.0381, 0.9216], ["O", 0.967, 0.4364, 0.092], ["O", 0.998, 0.8867, 0.6599], ["Al", 0.0844, 0.5158, 0.0133], ["Al", 0.9911, 0.3168, 0.3976], ["Al", 0.9232, 0.9218, 0.3489], ["O", 0.21, 0.4826, 0.4456], ["O", 0.7621, 0.4317, 0.3129], ["Si", 0.8683, 0.5316, 0.3177], ["O", 0.9656, 0.9115, 0.8711], ["Al", 0.1884, 0.3964, 0.5562], ["O", 0.0334, 0.67, 0.0695], ["O", 0.7783, 0.6107, 0.4025], ["O", 0.9992, 0.8176, 0.2656], ["Si", 0.5221, 0.9848, 0.4805], ["N", 0.9878, 0.4689, 0.3649], ["Al", 0.8214, 0.4004, 0.0584], ["N", 0.6443, 0.1826, 0.3278], ["Si", 0.4811, 0.5068, 0.7732], ["O", 0.4011, 0.9911, 0.7228], ["Al", 0.7786, 0.2425, 0.5727], ["N", 0.2307, 0.5949, 0.035], ["O", 0.9719, 0.1486, 0.0823], ["O", 0.2363, 0.867, 0.3569], ["Si", 0.8426, 0.1833, 0.0368], ["Si", 0.3544, 0.2961, 0.7206], ["O", 0.87, 0.6159, 0.2151], ["Al", 0.7641, 0.2737, 0.302], ["Al", 0.1449, 0.7814, 0.2886], ["O", 0.2766, 0.2994, 0.8338], ["O", 0.5827, 0.5195, 0.5039], ["O", 0.0994, 0.2902, 0.4929], ["O", 0.3048, 0.197, 0.0385], ["Si", 0.011, 0.1121, 0.2088], ["O", 0.13, 0.0386, 0.211], ["O", 0.4515, 0.1995, 0.7338], ["Al", 0.1793, 0.1706, 0.541], ["Si", 0.8658, 0.6422, 0.6701], ["O", 0.0789, 0.096, 0.6134], ["O", 0.1637, 0.4578, 0.6843], ["O", 0.8893, 0.7303, 0.7727], ["O", 0.0175, 0.9504, 0.4544], ["Si", 0.4743, 0.0783, 0.7912], ["Al", 0.282, 0.9092, 0.71], ["O", 0.1649, 0.4306, 0.2309], ["O", 0.5814, 0.569, 0.2544], ["O", 0.8043, 0.8455, 0.3876], ["O", 0.3659, 0.4048, 0.9972], ["O", 0.4057, 0.9172, 0.4938], ["Si", 0.7621, 0.9435, 0.0785], ["O", 0.1169, 0.984, 0.0091], ["O", 0.5613, 0.9725, 0.3512], ["Al", 0.0771, 0.3472, 0.153], ["O", 0.6463, 0.7381, 0.5108], ["Si", 0.1972, 0.9604, 0.1155], ["O", 0.3882, 0.5733, 0.8617], ["O", 0.6185, 0.7199, 0.0964], ["Si", 0.6017, 0.0607, 0.2552], ["O", 0.464, 0.3267, 0.4301], ["O", 0.4932, 0.7827, 0.9061], ["O", 0.4695, 0.5771, 0.0664], ["Si", 0.2745, 0.308, 0.9722], ["O", 0.5083, 0.0998, 0.1672], ["Si", 0.0648, 0.9668, 0.5779], ["O", 0.7402, 0.5922, 0.67], ["O", 0.8741, 0.7203, 0.557], ["Al", 0.4177, 0.7156, 0.803], ["O", 0.0629, 0.541, 0.8735], ["Si", 0.1028, 0.9143, 0.8935], ["O", 0.1555, 0.7885, 0.9229], ["O", 0.8538, 0.266, 0.433], ["N", 0.8344, 0.2877, 0.9443], ["O", 0.2031, 0.9147, 0.5748], ["O", 0.1858, 0.8166, 0.1401], ["O", 0.1411, 0.6409, 0.3079], ["O", 0.6855, 0.6698, 0.8937], ["O", 0.8008, 0.271, 0.153], ["Si", 0.6126, 0.764, 0.9683], ["Al", 0.5164, 0.3959, 0.5484], ["Si", 0.5567, 0.2227, 0.4361], ["Al", 0.6511, 0.5316, 0.3714], ["O", 0.9914, 0.3569, 0.783], ["Al", 0.6176, 0.6312, 0.602], ["O", 0.669, 0.8916, 0.9777], ["N", 0.4324, 0.4118, 0.6816], ["Si", 0.5961, 0.5856, 0.122], ["O", 0.7013, 0.9811, 0.1951], ["O", 0.8528, 0.8441, 0.0951], ["O", 0.7853, 0.9208, 0.7272], ["Si", 0.1318, 0.5109, 0.338], ["Al", 0.4094, 0.09, 0.0593], ["O", 0.2727, 0.2711, 0.6096], ["O", 0.9127, 0.0518, 0.2762], ["Si", 0.7755, 0.7425, 0.4646], ["O", 0.5081, 0.6266, 0.7059], ["O", 0.2504, 0.0805, 0.4465]]}, "run_times": ["r²SCAN and HSE06 on the channel's crystal in our DFT code (8 atoms): 8 s on 16 vCPUs (Intel Xeon).", "melt, quench and vibrations of the glass with PET-MAD, 6 runs (122 atoms): 3,260 to 3,949 s each on 4 vCPUs (AMD EPYC).", "r²SCAN relaxation of the glass in our DFT code, 6 runs (122 atoms): 110 to 464 s each on 16 vCPUs (AMD EPYC, Intel Xeon).", "levels of the glass in our DFT code, once with HSE06 and twice with dielectric-dependent PBE0, 6 runs (122 atoms): 209 to 330 s each on 16 vCPUs (AMD EPYC, Intel Xeon).", "melt and quench of the insulator on the channel with PET-MAD, 10 runs (288 atoms): 616 to 1,134 s each on 16 vCPUs (Intel Xeon).", "r²SCAN relaxation of the stack in our DFT code, 10 runs (384 atoms): 142 to 555 s each on 16 vCPUs (AMD EPYC, Intel Xeon)."]}